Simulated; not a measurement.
{"property": "adsorption energy", "adsorbate": "AsH3", "adsorbate_name": "arsine", "adsorbate_formula": "H3As", "surface": "bare CoSi₂(111), ending in a Si–Co–Si trilayer", "series": ["Adsorption of the hydrides of Ge, As, Se and Br on bare CoSi₂(111), ending in a Si–Co–Si trilayer, changing the element", "Adsorption of the hydrides of group 15 on bare CoSi₂(111), ending in a Si–Co–Si trilayer, changing the element", "Adsorption of the compounds MH3 on bare CoSi₂(111), ending in a Si–Co–Si trilayer, changing the central atom M", "Adsorption of AsH3 on bare silicides and aluminides, changing the compound"], "definition": "The energy of the slab with one adsorbate, less those of the relaxed clean slab and the free adsorbate, so that a negative one means binding. It has no zero-point, thermal or spin–orbit term.", "method": "Plane-wave PAW DFT, with a dipole correction and Gaussian smearing of 0.2 eV, extrapolated to none. r²SCAN+rVV10 relaxed the slabs at a cutoff of 570 eV with a shifted 3×3 mesh. rev-vdW-DF2, vdW-DF2 and RPBE each relaxed the lowest structure and its references again, with no search of its own (so a looser form may be lower in it) and with the slab scaled to its own lattice, at 510 eV (570 for vdW-DF2). The free adsorbate is in a box, at Γ with 0.01 eV of smearing. The DFT code's cutoffs are the middle of a smooth edge, and its single points have its search for lower electronic states. The slab's runs have no spin.", "slab": "The slab was cut from the bulk crystal, with 3 Si–Co–Si trilayers. The lowest is held at the bulk's places. Its cell has 54 Si and 27 Co, and one adsorbate on one side, which is 0.91 per nm².", "search": "The learned potential PET-MAD with D3 and another learned potential proposed poses from 208 starts and 48 further moves. DFT took a few steps in 10 trials, and went on to relax 2. The search was for the whole molecule, and didn't look for its reactions, whose products may lie much lower. Starts were put in contact, so a barrier may lie between the gas and a structure here.", "known_errors": "This sort of face wasn't checked against measurements. On others r²SCAN+rVV10 mostly bound small adsorbates too strongly, with mean errors of 23% for atoms, radicals and CO on bare metals, 31% for other molecules there and 41% on bare conducting compounds. Against the RPA on its own structures, on Cu, Ru, Mo and TiN, r²SCAN+rVV10 bound molecules more strongly by 0.42 eV on average (44%, in 38 cases), and atoms and radicals by 0.45 eV (12%, in 17). rev-vdW-DF2 did so by 21% and 13%. In 70 random cases, two searches that were at least as thorough as this one differed by over 0.05 eV in five (by up to 1.2 eV, or about 50%), and in a sixth only one of them found a minimum with the molecule whole. So a lower structure is missed in a few per cent or more. In 25 cases, 1.3 to 2 times the area moved the energy by 0.02 eV on average (1%), and 0.19 at most. On ten metallic faces two more held layers moved CO's and O's energies by 0.06 eV on average (2%), and by 0.13 at most.", "adsorption_energy_eV": {"r²SCAN+rVV10": -1.28, "rev-vdW-DF2": -1.0, "vdW-DF2": -0.32, "RPBE": -0.52}, "agreement": "The 4 functionals agree on the sign. They span 0.96 eV, or 75% of r²SCAN+rVV10's value.", "log10_of_the_desorption_rate_per_s": {"about": "Only an estimate, which takes the binding energy for the barrier. Its prefactor of 1e15 per second is assumed, and could be off by two or three powers of ten. Each 0.1 eV of error in the energy is about another, and r²SCAN+rVV10 mostly binds too strongly, so the true rate is probably higher, and may lie outside the range. A reaction may come first.", "150 °C": {"r²SCAN+rVV10": 0, "range_over_the_functionals": [0, 11]}, "300 °C": {"r²SCAN+rVV10": 4, "range_over_the_functionals": [4, 12]}}, "in_r²SCAN+rVV10": {"geometry": {"about": "A bond here is a distance within 0.4 Å of the sum of two covalent radii, or 0.3 Å with H.", "binding": "Its As is bonded to 1 Co of the surface.", "bonds_to_the_surface": {"adsorbate As (which had bonds to 3 H) to surface Co": {"ang": [2.29], "bond_index_ICOBI": [0.36]}}, "height_of_its_lowest_As_over_the_outermost_Si_ang": 1.92, "its_most_changed_bonds_free_and_adsorbed_ang": {"As–H": [[1.516, 1.51], [1.516, 1.51], [1.516, 1.511]]}, "angles_free_and_adsorbed_deg": {"at its bonded As": [[91.4, 91.4, 91.5], [99.3, 99.3, 99.3]]}, "largest_move_in_the_slab_but_for_H_ang": {"Co": 0.27}, "shortest_distance_to_its_periodic_images_ang": 8.96}, "parts_of_the_energy_eV": {"straining_the_slab": 0.27, "straining_the_adsorbate": 0.11, "joining_the_two_in_those_shapes": -1.66}, "rVV10's_term_within_the_whole_eV": -0.24, "bader_charges_e": {"net_on_the_adsorbate's_atoms": 0.19, "at_its_closest_bonds_before_and_after": {"adsorbate As (which had bonds to 3 H)": [0.75, 0.82], "surface Co": [-1.02, -0.75]}}, "dipole_of_the_free_adsorbate_debye": 0.24, "work_function_clean_and_covered_eV": [5.33, 4.67], "d_band_centre_of_the_clean_site_from_the_fermi_level_eV": {"Co": -1.28}, "vibrations": {"about": "Harmonic and unscaled. The slab is fixed but for atoms bonded to the adsorbate (unless 6.5 or more times as heavy as their partner), so some modes are partly the slab's. The zero-point change is with all of it fixed. The adsorbed list has only modes with over 12% of their kinetic energy on the adsorbate, so it may lack the As–Co stretching against the surface, in which mostly the slab's lighter atom moves. Modes against the surface are rough, and those under 100 cm⁻¹ aren't listed.", "free_per_cm": [2204, 2204, 2187, 1021, 1020, 929], "adsorbed_per_cm": [2190, 2189, 2184, 975, 974, 899, 494, 494, 275, 270, 113], "change_of_zero_point_energy_on_adsorption_eV": 0.09}, "other_relaxed_structures": [{"binding": "Its As is bonded to 1 Si of the surface.", "closest_bonds": ["adsorbate As (which had bonds to 3 H) to surface Si, 2.38 Å"], "energy_from_the_same_zero_eV": -0.67}], "structure": {"about": "In Å, from the slab's nearest atom, with z along the outward normal.", "cell_ang": [[11.259, 0.0, 0.0], [-5.629, 9.75, 0.0], [0.0, 0.0, 25.0]], "adsorbate": ["As 0.00 0.00 2.29", "H 0.00 -1.33 3.01", "H 1.15 0.67 3.01", "H -1.15 0.67 3.01"], "nearest_atoms_of_the_slab": ["Co 0.00 0.00 0.00", "Si 1.97 -1.14 0.35", "Si -1.97 -1.14 0.35", "Si 0.00 2.28 0.35", "Si -1.86 1.07 -1.03", "Si 0.00 -2.15 -1.03", "Si 1.86 1.07 -1.03", "Si -3.77 2.18 0.37", "Si 0.00 -4.35 0.37", "Si 3.77 2.18 0.37"]}}, "as_the_other_functionals_relaxed_it": {"rev-vdW-DF2": {"lattice_longer_by_percent": 0.8, "bond_from_its_As_to_Co_ang": 2.31}, "vdW-DF2": {"lattice_longer_by_percent": 3.1, "bond_from_its_As_to_Co_ang": 2.42}, "RPBE": {"lattice_longer_by_percent": 1.6, "bond_from_its_As_to_Co_ang": 2.34}}, "orbital_levels_from_the_vacuum_eV": {"about": "An empty level within 1.2 eV of the vacuum is left out.", "r²SCAN+rVV10": {"free_adsorbate": {"highest_filled": -7.06}}}, "runs_below": "They are those on the slab with its adsorbate, and any that ran out of memory. The references' had like inputs, and are left out with their warnings. The first steps were stopped after six on purpose, which the DFT code can call a failure.", "run_times": ["relaxations with a learned potential, and not DFT (85 atoms): 12 s on one shared H100.", "search for poses with the learned potential PET-MAD-S 1.6.0 and D3 (85 atoms): 962 s on 16 vCPUs (AMD EPYC).", "r²SCAN+rVV10 first steps from several poses in the DFT code, 3 runs (85 atoms): 1,070 to 3,326 s each on 8 vCPUs (Intel Xeon).", "r²SCAN+rVV10 relaxation (85 atoms): 833 s on 8 vCPUs (Intel Xeon).", "r²SCAN+rVV10 forces at displaced structures, for vibrations, in the DFT code (85 atoms): 2,483 s on 8 vCPUs (AMD EPYC).", "r²SCAN+rVV10 single point, 2 runs (85 atoms): 564 to 672 s each on 8 vCPUs (Intel Xeon).", "rev-vdW-DF2 relaxation (85 atoms): 132 s on 8 vCPUs (AMD EPYC).", "rev-vdW-DF2 single point (85 atoms): 59 s on 8 vCPUs (AMD EPYC).", "vdW-DF2 relaxation (85 atoms): 128 s on 8 vCPUs (AMD EPYC).", "vdW-DF2 single point (85 atoms): 67 s on 8 vCPUs (AMD EPYC).", "RPBE relaxation (85 atoms): 213 s on 8 vCPUs (Intel Xeon).", "RPBE single point (85 atoms): 52 s on 8 vCPUs (AMD EPYC)."]}